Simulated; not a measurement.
{"formula": "Y3Ir2Pd", "space_group": "Cmmm", "property": "relaxed structure and formation energy", "method": {"name": "r²SCAN", "program": "our DFT code", "known_error": "On alloys and other crystals with few anions or none in our tests, it missed measured formation enthalpies by 0.05 eV per atom and volumes by 1.5% on average. Its competing phases and elements may have used any of our builds. Put on one zero, their energies agreed within 0.13 meV per atom in nine of ten, but about one magnetic run in fifty ended in another state."}, "notes": ["A learned potential took the relaxation's first steps, and DFT finished it. No distortion of lower symmetry was looked for, except any that an order of spins or orbitals brings, so the crystal may be unstable against one.", "The values with spin–orbit coupling rest on a further run, with no atom moved. All the others leave it out. In our tests on six compounds, our DFT code and VASP differed by 0.01 eV per atom on average in the coupling's effect on the formation energy.", "The hull is built from a list of measured and predicted phases of these elements, in the same method. Most of those were relaxed by a learned potential and then loosely by DFT, which in a few left the potential's cell as it was.", "In our tests the cohesive energies of 22 transition metals missed by 0.4 eV per atom on average, and a compound carries its elements' errors in proportion.", "The states at the Fermi level are averaged over about 0.1 eV.", "A label such as Y1 counts that element's sites, in the structure's order.", "The formation energy is relative to hcp Y (ferromagnetic in r²SCAN, unlike the real metal; the moments lower that metal by about 40 meV per Y atom), fcc Ir and fcc Pd (ferromagnetic in r²SCAN, unlike the real metal; the moments lower that metal by about 10 meV per Pd atom).", "Our list of phases has no other structure of this formula, so none was compared."], "values": {"formation_energy_eV_per_atom": -0.896, "energy_above_hull_meV_per_atom": 7, "cohesive_energy_eV_per_atom": 6.01, "band_gap_eV": 0.0, "states_at_fermi_level_per_eV_per_atom": 0.38, "unenhanced_sommerfeld_coefficient_mJ_per_K2_per_mol_of_atoms": 0.89, "density_g_per_cm3": 10.3, "volume_Å3_per_atom": 20.36, "magnetic_order": "none", "formation_energy_with_spin_orbit_eV_per_atom": -0.875, "band_gap_with_spin_orbit_eV": 0.0, "states_at_fermi_level_with_spin_orbit_per_eV_per_atom": 0.39, "dimensions_of_bonding": 3, "is_polar": false, "nearest_neighbours_Å": {"Y–Ir": 2.96, "Y–Pd": 2.98}, "neighbours": {"Y1": "4 Ir at 2.96 Å, 4 Pd at 2.98 Å and 6 Y (2 at 3.36 and 4 at 3.52 Å)", "Y2": "6 Ir (2 at 2.96 and 4 at 2.98 Å), 2 Pd at 3.03 Å and 6 Y (2 at 3.36, 2 at 3.40 and 2 at 3.52 Å)", "Ir": "8 Y (4 at 2.96 and 4 at 2.98 Å), 2 Ir at 3.36 Å and 2 Pd at 3.46 Å", "Pd": "8 Y (4 at 2.98 and 4 at 3.03 Å), 2 Pd at 3.36 Å and 4 Ir at 3.46 Å"}, "lowest_mixture_of_other_formulas": [{"formula": "Y6Ir5Pd", "space_group": "Immm", "share_of_atoms": 0.5, "formation_energy_eV_per_atom": -0.882, "structure_is_by_analogy": true}, {"formula": "Y2IrPd", "space_group": "Fm-3m", "share_of_atoms": 0.5, "formation_energy_eV_per_atom": -0.924, "structure_is_from": "the Materials Project"}], "energy_above_that_mixture_meV_per_atom": 7}, "structure": {"cell": {"a": 4.926, "b": 14.773, "c": 3.357}, "sites": [["Y", "2a", 0, 0, 0], ["Y", "4i", 0, 0.3296, 0], ["Ir", "4j", 0, 0.1648, 0.5], ["Pd", "2c", 0.5, 0, 0.5]], "relaxed_in": "r²SCAN", "before_relaxation": {"source": "a calculated one from the Alexandria database", "space_group": "Cmmm", "cell": {"a": 4.965, "b": 14.898, "c": 3.361}, "sites": [["Y", "2a", 0, 0, 0], ["Y", "4i", 0, 0.3298, 0], ["Ir", "4j", 0, 0.1648, 0.5], ["Pd", "2c", 0.5, 0, 0.5]]}}, "notes_on_the_results": {"notes": ["The relaxed crystal is itself among the listed phases, one from Alexandria.", "No lower state came from starting with parallel spins."]}, "run_times": {"relaxation_and_ground_state": ["The learned potential PET-MAD, first guess at the structure, which DFT may not use (6 atoms): 14 s on 4 vCPUs (AMD EPYC).", "Our DFT code, r²SCAN single point, 5 runs (6 atoms): from 6 s (280 k-points, light settings) to 15 s (720 k-points) on 4 vCPUs (AMD EPYC), summing to 51 s.", "Our DFT code, r²SCAN relaxation (6 atoms, 320 k-points, 6 steps): 18 s on 4 vCPUs (AMD EPYC).", "Our DFT code, r²SCAN relaxation (6 atoms, 720 k-points, 3 steps): 7 s on 16 vCPUs (AMD EPYC).", "Our DFT code, r²SCAN single point with band energies (6 atoms, 360 k-points, bands at 334 k-points): 9 s on 16 vCPUs (Intel Xeon).", "Our DFT code, r²SCAN single point with density of states (6 atoms, 144 k-points, 1,152-point k-mesh for the density of states): 11 s on 4 vCPUs (AMD EPYC).", "Our DFT code, r²SCAN+SOC single point with density of states (6 atoms, 144 k-points, 1,152-point k-mesh for the density of states): 49 s on 16 vCPUs (Intel Xeon).", "Together these used 24 vCPU-minutes."]}}